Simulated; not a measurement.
{"formula": "Sc2O3", "space_group": "Ia-3", "property": "a dopant's or impurity's charge states, levels and formation energy", "of": {"defect": "Pb on Sc's site", "site": ["Sc", "8a", 0, 0, 0]}, "series": ["Guests on Sc's site in Sc2O3 (Ia-3)", "Pb on Sc's site in different crystals"], "results": {"r²SCAN": {"method": {"name": "r²SCAN supercell at one k-point, searched from several starting structures in PBEsol, corrected for its size, and set against HSE06's band edges, with the energies of the states that are stable or nearly so from a larger supercell of 160 atoms", "program": "VASP 6.6.1 for the supercells and the alignment of the band edges, and our DFT code for the host's permittivities, gap in HSE06 and competing phases, with our own scripts for the search, the relaxations and the size correction", "known_error": "As it's run here, 16 levels of single donors were 0.12 eV from measured ones on average, or 39% of their mean depth. It gave no value for 4 more, which may be the harder ones. The tests of the method as it's run here weren't blind: the calculation, and our rules for which values count, were refined after results on those cases had been seen, though nothing was fitted to them. With earlier builds and no larger supercell, a blind test missed our pass mark on 20 donors, whose depths were 0.15 eV from measured ones on average (75% of the mean depth). Formation energies were checked only for 8 interstitial 3d metals in Si, and were 0.43 eV (16%) from measured ones on average, and mostly too low.", "formation_energies": "They are VASP's, all lowered by 0.04 eV, which is our DFT code's difference from it on single points at a charge of +1, each with its own elements. That is because VASP's PAW files here are lighter."}, "values": {"host_band_gap_in_HSE06_eV": 5.69, "stable_charges": [1, -1], "transition_levels": [{"charges": "+1/-1", "above_valence_band_eV": 2.85, "below_conduction_band_eV": 2.84}], "formation_energy_with_fermi_level_at_valence_band_top_eV": {"+1": -1.33, "0": 1.7, "-1": 4.37}, "formation_energy_with_fermi_level_in_mid_gap_eV": 1.51, "growth_for_these_energies": {"favours_the_defect": "most", "chemical_potentials_from_elements_at_0_K_eV": {"Pb": -1.39, "Sc": -8.01}, "in_equilibrium_with": ["O₂ gas at 1000 K and 1 bar", "solid PbO from the Materials Project"]}, "capture_of_a_carrier": {"charge_before": 0, "captures": "electron", "zero_phonon_line_eV": 3.02, "relaxation_energy_eV": 0.99, "mean_phonon_energy_meV": 65, "huang_rhys_factor": 15.3, "classical_barrier_to_nonradiative_capture_eV": 1.04, "emission_peak_if_radiative_eV": 2.03, "emission_width_at_300_K_eV": 0.65}}, "bader_charges": {"method": "Bader's partition of r²SCAN's density in our DFT code, on VASP's structures and spins, in units of e. They are usually much smaller than formal charges.", "by_the_cell's_charge": {"+1": {"guest": 2.18, "atom_that_it_replaces": 2.1, "nearest_neighbours": [{"element": "O", "count": 6, "mean_charge": -1.32, "in_the_perfect_crystal": -1.4}]}, "−1": {"guest": 1.33, "atom_that_it_replaces": 2.1, "nearest_neighbours": [{"element": "O", "count": 6, "mean_charge": -1.36, "in_the_perfect_crystal": -1.4}]}}}, "second_code": {"method": "Our DFT code repeated the stable states in r²SCAN as single points on VASP's structures and spins, with its own PAW files and its own energies of the elements. It then searched each for a lower electronic state, with the spin free and the atoms held. The structures, the band edges, any change in a larger supercell and any hydrogen-like estimate are taken from the first calculation, so those aren't checked.", "levels_above_valence_band": {"(+1/−1)": {"VASP_eV": 2.85, "dft_eV": 2.86, "difference_as_percent_of_the_gap": 0.1}}, "formation_energy_from_the_elements_in_mid_gap": {"VASP_eV": 8.17, "dft_eV": 8.13, "difference_as_percent": -0.6}, "search_by_charge": {"+1": "It found no state more than 0.05 eV lower.", "−1": "It found no state more than 0.05 eV lower."}}, "g0w0": {"method": "Our DFT code ran G₀W₀ from r²SCAN, without spin–orbit coupling, on the host's own cell, with a k-mesh of 2×2×2, and on the defect's closed shells, with the supercell's 80 sites and one k-point. A closed shell's quasiparticle gives the level with the atoms held, and our own code corrects that for the cell's size, taking its charge as a point. VASP's energy of the relaxation that follows is added where an electron leaves, and subtracted where one arrives. A level that takes several electrons at once is the mean of its steps. These levels weren't converged in the cell's size or checked against measurements, and a d or f level can depend strongly on the functional from which G₀W₀ starts.", "host's_gap_eV": 6.34, "levels": {"(+1/−1)": {"r²SCAN's_level_as_percent_of_HSE06's_gap": 50, "G₀W₀'s_level_above_its_valence_band_eV": 3.01, "as_percent_of_its_gap": 48, "steps": [{"from_charge": 1, "to_charge": 0, "G₀W₀'s_level_with_the_atoms_held_eV": 4.56, "r²SCAN's_relaxation_energy_eV": 1.27}, {"from_charge": -1, "to_charge": 0, "G₀W₀'s_level_with_the_atoms_held_eV": 1.85, "r²SCAN's_relaxation_energy_eV": 0.91, "change_in_a_larger_supercell_eV": -0.02}]}}}}, "HSE06": {"method": {"name": "HSE06 supercell at one k-point, with the atoms relaxed from where r²SCAN left them after a search in PBEsol, and corrected for its size, with r²SCAN's changes of energy in a larger supercell of 160 atoms", "program": "Our DFT code, after the semilocal runs in VASP 6.6.1, with our own scripts for the search, the relaxations and the size correction", "known_error": "As it's run here, 19 levels of single donors were 0.10 eV from measured ones on average, or 32% of their mean depth. It gave no value for 1 more, which may be the harder ones. The tests of the method as it's run here weren't blind: the calculation, and our rules for which values count, were refined after results on those cases had been seen, though nothing was fitted to them. With an earlier build of VASP, no larger supercell and the atoms held, a blind test missed our pass mark on 20 donors, whose depths were 0.13 eV from measured ones on average (59% of the mean depth)."}, "values": {"host_band_gap_eV": 5.71, "stable_charges": [1, -1], "transition_levels": [{"charges": "+1/-1", "above_valence_band_eV": 2.96, "below_conduction_band_eV": 2.76}]}}, "DD-RSH-CAM": {"method": {"name": "DD-RSH-CAM supercell at one k-point, with the atoms relaxed from where r²SCAN left them after a search in PBEsol, and corrected for its size, with r²SCAN's changes of energy in a larger supercell of 160 atoms", "program": "Our DFT code, after the semilocal runs in VASP 6.6.1, with our own scripts for the search, the relaxations and the size correction", "known_error": "As it's run here, 20 levels of single donors were 0.15 eV from measured ones on average, or 50% of their mean depth, and mostly too deep. The tests of the method as it's run here weren't blind: the calculation, and our rules for which values count, were refined after results on those cases had been seen, though nothing was fitted to them. With an earlier build of VASP, no larger supercell and the atoms held, a blind test missed our pass mark on 17 donors, whose depths were 0.19 eV from measured ones on average (79% of the mean depth)."}, "values": {"host_band_gap_eV": 7.28, "stable_charges": [1, -1], "transition_levels": [{"charges": "+1/-1", "above_valence_band_eV": 3.9, "below_conduction_band_eV": 3.38}]}}}, "formation_energy_from_the_elements_in_mid_gap": {"about": "The guest comes from its element at 0 K, and any atom that it replaces returns to its own, so no compound limits their chemical potentials. The Fermi level is in the middle of HSE06's gap, and each method has its own lowest charge there. The elements have r²SCAN's structures and magnetic orders in each method, but for weak moments and moves worth under 0.05 eV, and any change that r²SCAN found in a larger supercell is added in each. Unless it's noted otherwise, the r²SCAN and rev-vdW-DF2 values are VASP's, shifted by our DFT code's difference from it on single points in r²SCAN. The HSE06 value comes from the same code and supercells as its levels, with no dispersion forces. The rev-vdW-DF2 value comes from single points in VASP on r²SCAN's structures and spins, at each charge within 0.5 eV of the lowest in r²SCAN. HSE06's and rev-vdW-DF2's formation energies haven't been checked against measurements. The charge in mid-gap is +1 in r²SCAN, +1 in HSE06, −1 in rev-vdW-DF2. HSE06's value rests on elemental Sc, and a hybrid is poorly suited to a metal with partly filled d bands.", "r²SCAN": {"program": "VASP, shifted towards our DFT code", "charge": 1, "energy_eV": 8.13}, "HSE06": {"program": "our DFT code", "charge": 1, "energy_eV": 8.3, "by_charge_with_fermi_level_at_valence_band_top_eV": {"+1": 5.44, "−1": 11.35}}, "rev-vdW-DF2": {"program": "VASP, shifted towards our DFT code", "charge": -1, "energy_eV": 7.6}, "agreement": {"on_the_sign": "they agree", "spread_eV": 0.7, "spread_as_percent_of_the_mean_size": 9}}, "explaining_quantities": {"about": "These are for the first supercell, and the charges that came out stable, except those whose energy is only an estimate. Each functional relaxes from the last one's structure, and stops once it's predicted to gain under 8 meV more (16 in r²SCAN, after its first step), so distances may be a few hundredths of an Å off its own minimum, or still the last one's. One k-point can split bonds that should be equal, by as much as 6% for a soft centre in a narrow gap, and so a splitting of that size doesn't show a real distortion. A guest's move off its site may be false too. Orbitals are Kohn–Sham ones at the supercell's one k-point, which misses the band edges, and count from that functional's own valence-band top with no correction for the cell's charge, so they aren't transition levels. The nearest atoms needn't all be bonded.", "host_band_edges_on_r²SCAN's_structure_with_the_mean_potentials_aligned": {"r²SCAN": {"valence_band_top_eV": 0.0, "conduction_band_bottom_eV": 4.45}, "HSE06": {"valence_band_top_eV": -0.68, "conduction_band_bottom_eV": 5.02}}, "host_static_permittivity_in_r²SCAN_principal_values": [15.6, 15.6, 15.6], "r²SCAN": {"moments_and_shares": "within VASP's atomic spheres", "nearest_atoms_of_the_replaced_atom_Å": {"O": [2.12, 2.12, 2.12, 2.12, 2.12, 2.12]}, "by_charge": {"+1": {"nearest_atoms_Å": {"O": [2.15, 2.15, 2.15, 2.15, 2.16, 2.16]}, "guest_off_its_site_Å": 0.0, "largest_move_of_a_host_atom_Å": 0.07, "the_cell's_moment_μB": 0, "highest_filled_orbital": {"eV": -0.12, "percent_on_the_guest": 0}, "lowest_empty_orbital": {"eV": 3.19, "percent_on_the_guest": 35}}, "-1": {"no_atom_moved_in_this_functional": true, "nearest_atoms_Å": {"O": [2.41, 2.41, 2.41, 2.41, 2.42, 2.42]}, "guest_off_its_site_Å": 0.03, "largest_move_of_a_host_atom_Å": 0.33, "the_cell's_moment_μB": 0, "highest_filled_orbital": {"eV": 1.53, "percent_on_the_guest": 30}, "lowest_empty_orbital": {"eV": 4.67, "percent_on_the_guest": 1}}}}, "HSE06": {"moments_and_shares": "Hirshfeld's and Voronoi's, in our DFT code", "nearest_atoms_of_the_replaced_atom_Å": {"O": [2.12, 2.12, 2.12, 2.12, 2.12, 2.12]}, "by_charge": {"+1": {"nearest_atoms_Å": {"O": [2.15, 2.15, 2.15, 2.15, 2.15, 2.15]}, "guest_off_its_site_Å": 0.0, "largest_move_of_a_host_atom_Å": 0.06, "the_cell's_moment_μB": 0, "highest_filled_orbital": {"eV": -0.13, "percent_on_the_guest": 0}, "lowest_empty_orbital": {"eV": 4.36, "percent_on_the_guest": 28}}, "-1": {"nearest_atoms_Å": {"O": [2.42, 2.42, 2.42, 2.42, 2.42, 2.42]}, "guest_off_its_site_Å": 0.03, "largest_move_of_a_host_atom_Å": 0.34, "the_cell's_moment_μB": 0, "highest_filled_orbital": {"eV": 1.76, "percent_on_the_guest": 27}, "lowest_empty_orbital": {"eV": 5.89, "percent_on_the_guest": 6}}}}, "DD-RSH-CAM": {"moments_and_shares": "Hirshfeld's and Voronoi's, in our DFT code", "nearest_atoms_of_the_replaced_atom_Å": {"O": [2.12, 2.12, 2.12, 2.12, 2.12, 2.12]}, "by_charge": {"+1": {"nearest_atoms_Å": {"O": [2.14, 2.14, 2.14, 2.14, 2.14, 2.14]}, "guest_off_its_site_Å": 0.0, "largest_move_of_a_host_atom_Å": 0.06, "the_cell's_moment_μB": 0, "highest_filled_orbital": {"eV": -0.13, "percent_on_the_guest": 0}, "lowest_empty_orbital": {"eV": 5.85, "percent_on_the_guest": 28}}, "-1": {"nearest_atoms_Å": {"O": [2.42, 2.42, 2.42, 2.42, 2.42, 2.42]}, "guest_off_its_site_Å": 0.03, "largest_move_of_a_host_atom_Å": 0.34, "the_cell's_moment_μB": 0, "highest_filled_orbital": {"eV": 2.14, "percent_on_the_guest": 30}, "lowest_empty_orbital": {"eV": 7.28}}}}}, "structure": {"host": {"relaxed_in": "r²SCAN", "relaxed_by": "our DFT code", "cell": {"a": 9.834}, "sites": [["Sc", "8a", 0, 0, 0], ["Sc", "24d", 0.2859, 0, 0.25], ["O", "48e", 0.0955, 0.1415, 0.6312]], "starting_structure": "a measured one from the Crystallography Open Database"}, "defect_in_r²SCAN": {"supercell_vectors_Å": [[0.0, 0.0, -9.834], [0.0, 9.834, 0.0], [9.834, 0.0, 0.0]], "the_16_nearest_atoms_from_the_guest_by_charge_Å": {"+1": [["O", -0.97, 1.42, 1.29], ["O", 1.42, 1.29, -0.97], ["O", 1.29, -0.97, 1.42], ["O", -1.3, 0.97, -1.42], ["O", -1.42, -1.3, 0.97], ["O", 0.97, -1.43, -1.3], ["Sc", -2.14, 0.01, 2.5], ["Sc", -2.51, 2.14, -0.01], ["Sc", 0.01, 2.51, -2.14], ["Sc", 2.51, -2.15, 0.01], ["Sc", -0.01, -2.51, 2.14], ["Sc", 2.14, -0.01, -2.51], ["Sc", 2.82, 0.01, 2.48], ["Sc", 2.48, 2.82, 0.01], ["Sc", 0.01, 2.48, 2.82], ["Sc", -2.83, -0.01, -2.48]], "-1": [["O", 1.41, -1.15, 1.59], ["O", 1.19, -1.58, -1.39], ["O", -1.15, 1.59, 1.41], ["O", -1.58, -1.39, 1.19], ["O", 1.59, 1.41, -1.15], ["O", -1.39, 1.19, -1.58], ["Sc", 2.19, -0.02, -2.48], ["Sc", -0.02, -2.48, 2.19], ["Sc", -2.49, 2.19, -0.02], ["Sc", 2.52, -2.15, 0.05], ["Sc", 0.05, 2.52, -2.16], ["Sc", -2.16, 0.05, 2.52], ["Sc", -2.81, 0.05, -2.46], ["Sc", -2.46, -2.81, 0.05], ["Sc", 0.05, -2.46, -2.81], ["Sc", 2.84, -0.02, 2.48]]}}}, "notes": {"on all the methods": ["Charges from +1 to −1 were calculated, in a supercell of 80 atoms whose images lie 9.8 Å apart. There, at one mean-value k-point, away from Γ, VASP relaxed 36 defect structures with PBEsol, and then, with r²SCAN, the best at each charge that the defect held. A relaxation stops, often at its first step in the second functional, once it is predicted to gain under 4 meV more in the first or 8 meV in the second (16 after its first step), and that gain is counted. One that runs out of steps may have up to 50 meV left. The size correction (after Kumagai and Oba) uses a static permittivity of 15.6. Of the structures in PBEsol, 12 began from random distortions on the reported site, at charges of +1, 0 and −1. Where PBEsol left other forms near the best there, the lowest few were relaxed in r²SCAN too. That stage found no clearly lower state that is counted. Each of two sites of Sc had its own search through the charges. The numbers here are for the site Sc1, on which the defect costs least in r²SCAN, to within 0.05 eV, at a charge of −1.", "Spin–orbit coupling is left out, and could move a level in the 6p shell of Pb by half an eV or more, though hardly one in its 6s shell.", "The levels on the other site are only for information, and are from r²SCAN's energies in the first supercell, counted from HSE06's valence-band top. On Sc2 it costs 0.02 eV less in mid-gap, and has (+1/−1) at 3.04 eV.", "Only the nearest neighbours are listed, so longer bonds may be left out.", "An element's sites are numbered in the order in which the structure lists them.", "Every value leaves out spin–orbit coupling, which in r²SCAN hardly changes the host's gap.", "The host was relaxed with its symmetry kept. On a coarser k-mesh that both codes took, VASP's gap with the supercell's PAW files differs from our DFT code's in HSE06 by −0.010 eV (−0.2%), and in DD-RSH-CAM by +0.015 eV (+0.2%).", "DD-RSH-CAM's share of exact exchange comes from the electronic permittivity in r²SCAN, and wasn't made self-consistent. Fitted to the screening in the random-phase approximation on r²SCAN's bands, its inverse range is 1.45 Å⁻¹.", "The search can still miss a lower structure. In 91 settled defects of a random sample, twelve further random starting structures at each charge that they held lowered the least energy at some Fermi level by over 0.1 eV in 11, in r²SCAN's first supercell. The median of those falls was 0.4 eV (17% of the gap), and the largest 1.9 eV. Counting unstable charges too, 27 of 424 states fell by over 0.1 eV. This record's values include no such further random structures.", "To scale any error here, 0.1 eV is 1.8% of this crystal's gap in HSE06. The tests and other runs of ours that the methods' notes cite mostly used earlier builds of the programs."], "on r²SCAN": ["Aligned by the mean electrostatic potential, HSE06's valence-band top lies 0.68 eV below r²SCAN's, and its conduction-band bottom 0.57 eV above r²SCAN's, whose gap is 4.45 eV with the supercell's settings. Unless it is said below, a deep level stays put while those edges move, so its depth changes by that edge's shift.", "With r²SCAN, VASP also relaxed the states that are stable or nearly so in a larger supercell, of 160 atoms whose images lie 13.9 Å apart, and corrected them likewise. That changed their energies by 0.00 eV at +1, 0.00 eV at 0, −0.01 eV at 0 with the hole trapped and −0.02 eV at −1. The results include those changes, while the structures and the relaxation that follows a capture are the first cell's. Any other charge takes the change of the nearest one that was repeated without a trapped carrier. Counting from the valence-band top, the first cell alone gave (+1/−1) at 2.86 eV.", "The level (+1/−1) takes more than one electron at once (negative U), and there the charge 0 lies 0.18 eV higher.", "At a charge of +1, it has 6 O at 2.15 Å, where Sc had 6 O at 2.12 Å. At a charge of −1, it has 6 O at 2.41 Å, where Sc had 6 O at 2.12 Å.", "At a charge of 0 the defect can capture an electron from the conduction-band bottom, which frees 3.02 eV. The atoms then move, by 1.4 amu^½ Å in mass-weighted distance, and give 0.99 eV to phonons, so the emission peaks at 2.03 eV. Of that relaxation, 0.32 eV is the correction for the cell's size, mostly for the ions' polarisation beyond it. The motion and its forces are only those within the cell. By the forces that set off that motion, the phonons' mean energy is 65 meV, and so the Huang–Rhys factor is 15. That makes the band 0.60 eV wide at half its height in the cold, and 0.65 eV at 300 K. The two states' parabolas cross 1.0 eV up, which is the classical barrier to capture without light. Any error in HSE06's gap passes into these energies. This capture is at the level (0/−1), 2.67 eV above the valence-band top and 3.02 eV below the conduction-band bottom. That isn't among the levels above, since the state at a charge of 0 misses being stable by 0.18 eV where it comes nearest. In that state, with one unpaired electron and 30% of the atoms' spin on one Pb, it has 6 O at 2.30 Å, where Sc had 6 O at 2.12 Å. Stiff modes rule the phonons' mean energy, so the Huang–Rhys factor is a lower bound. In our tests of an earlier version of this method in GaN, emission peaks were 0.15 to 0.9 eV too low, or 4 to 26% of its gap.", "O₂ is taken as no richer than at 1000 K and 1 bar, and all else is at 0 K. With the Fermi level less than 1.33 eV above the valence-band top, or less than 1.32 eV below the conduction-band bottom, its energy is below zero, so it would form until it had pushed the Fermi level back.", "HSE06 often makes so wide a gap too narrow, by a few tenths of an eV or, in the widest, by over 2 eV, so levels may lie further from one edge or both than is given, and one just inside the true gap may be missed. The edges' error also passes into the formation energies of charged states, and of those with a shallow or localised carrier.", "The chemical potentials rest on energies at 0 K in r²SCAN, by our DFT code, of the elements, the host and any competing phases, each relaxed within its symmetry and searched for lower magnetic states in small cells. Those phases were picked from lists of known and predicted crystals by earlier calculations and learned potentials' estimates, so one may have been missed. Unmeasured cells that seem to be only the host with a little of the guest weren't counted."], "on HSE06": ["Our DFT code then relaxed the perfect cell and four of the defect's structures in HSE06, on the same lattice. The perfect cell's atoms moved by up to 0.01 Å, which gained 0.01 eV, and the defect's structures were given the same moves beforehand. The valence-band top and the gap of 5.71 eV are HSE06's by our DFT code for the crystal's own cell, whose atoms were relaxed likewise, but on a k-mesh and with its symmetry kept. That widened the gap by 0.02 eV.", "At each structure's end our DFT code searched for a lower electronic state, with the net spin free. The atoms were held in that search, so it can miss a state that is lower only once they have moved. For the states that count it found none more than 0.03 eV lower.", "With r²SCAN, VASP also relaxed the states that are stable or nearly so in a larger supercell, of 160 atoms whose images lie 13.9 Å apart, and corrected them likewise. That changed their energies by 0.00 eV at +1, 0.00 eV at 0 and −0.02 eV at −1. HSE06 wasn't run in that cell, and its energies at those charges are given the same changes. Any other charge takes the change of the nearest one that was repeated without a trapped carrier. Where its own hole is spread and not trapped, that state takes the change of the one without it.", "As the Fermi level rises through the gap, the defect's charge goes from +1 to −1. (+1/−1) lies 2.96 eV above the valence-band top and 2.76 eV below the conduction-band bottom. It takes more than one electron at once (negative U), and there the charge 0 lies 0.27 eV higher.", "Counting from the valence-band top, the study from r²SCAN's energies, in HSE06's gap of 5.69 eV on r²SCAN's structure, has (+1/−1) at 2.85 eV.", "At a charge of +1, it has 6 O at 2.15 Å, where Sc had 6 O at 2.12 Å. At a charge of −1, it has 6 O at 2.42 Å, where Sc had 6 O at 2.12 Å.", "The defect's own relaxation in HSE06 gained 0.01 eV at +1, 0.01 eV at 0 and 0.00 eV at −1.", "The following capture's numbers are only for information, and aren't settled, since one of its two states isn't counted as stable. At a charge of 0 the defect can capture an electron from the conduction-band bottom, which frees 3.02 eV. The atoms then move, by 1.7 amu^½ Å in mass-weighted distance, and give 1.18 eV to phonons, so the emission peaks at 1.84 eV. Of that relaxation, 0.33 eV is the correction for the cell's size, mostly for the ions' polarisation beyond it. The motion and its forces are only those within the cell. By the forces that set off that motion, the phonons' mean energy is 65 meV, and so the Huang–Rhys factor is 18. That makes the band 0.65 eV wide at half its height in the cold, and 0.71 eV at 300 K. The two states' parabolas cross 0.72 eV up, which is the classical barrier to capture without light. Any error in HSE06's gap passes into these energies. This capture is at the level (0/−1), 2.69 eV above the valence-band top and 3.02 eV below the conduction-band bottom. That isn't among the levels above, since the state at a charge of 0 misses being stable by 0.27 eV where it comes nearest. In that state, with one unpaired electron, it has 6 O at 2.28 Å, where Sc had 6 O at 2.12 Å.", "HSE06 often makes so wide a gap too narrow, by a few tenths of an eV or, in the widest, by over 2 eV, so levels may lie further from one edge or both than is given, and one just inside the true gap may be missed."], "on DD-RSH-CAM": ["Our DFT code then relaxed the perfect cell and four of the defect's structures in DD-RSH-CAM, on the same lattice. The perfect cell's atoms moved by up to 0.01 Å, which gained 0.05 eV, and the defect's structures were given the same moves beforehand. The valence-band top and the gap of 7.28 eV are DD-RSH-CAM's by our DFT code for the crystal's own cell, whose atoms were relaxed likewise, but on a k-mesh and with its symmetry kept. That widened the gap by 0.05 eV. DD-RSH-CAM's share of exact exchange falls from 100% at short range to 24% at long range, which is the inverse of the crystal's electronic permittivity, and is half way between at 0.3 Å.", "At each structure's end our DFT code searched for a lower electronic state, with the net spin free. The atoms were held in that search, so it can miss a state that is lower only once they have moved. For the states that count it found none more than 0.03 eV lower.", "With r²SCAN, VASP also relaxed the states that are stable or nearly so in a larger supercell, of 160 atoms whose images lie 13.9 Å apart, and corrected them likewise. That changed their energies by 0.00 eV at +1, 0.00 eV at 0 and −0.02 eV at −1. DD-RSH-CAM wasn't run in that cell, and its energies at those charges are given the same changes. Any other charge takes the change of the nearest one that was repeated without a trapped carrier. Where its own hole is spread and not trapped, that state takes the change of the one without it.", "As the Fermi level rises through the gap, the defect's charge goes from +1 to −1. (+1/−1) lies 3.90 eV above the valence-band top and 3.38 eV below the conduction-band bottom. It takes more than one electron at once (negative U), and there the charge 0 lies 0.30 eV higher.", "Counting from the valence-band top, the study from r²SCAN's energies, in HSE06's gap of 5.7 eV, has (+1/−1) at 2.85 eV. That puts (+1/−1) 2.84 eV below HSE06's conduction-band bottom.", "At a charge of +1, it has 6 O at 2.14 Å, where Sc had 6 O at 2.12 Å. At a charge of −1, it has 6 O at 2.42 Å, where Sc had 6 O at 2.12 Å.", "The defect's own relaxation in DD-RSH-CAM gained 0.02 eV at +1, 0.01 eV at 0 and 0.01 eV at −1.", "The following capture's numbers are only for information, and aren't settled, since one of its two states isn't counted as stable. At a charge of 0 the defect can capture an electron from the conduction-band bottom, which frees 3.68 eV. The atoms then move, by 1.7 amu^½ Å in mass-weighted distance, and give 1.28 eV to phonons, so the emission peaks at 2.40 eV. Of that relaxation, 0.35 eV is the correction for the cell's size, mostly for the ions' polarisation beyond it. The motion and its forces are only those within the cell. By the forces that set off that motion, the phonons' mean energy is 67 meV, and so the Huang–Rhys factor is 19. That makes the band 0.69 eV wide at half its height in the cold, and 0.74 eV at 300 K. The two states' parabolas cross 1.1 eV up, which is the classical barrier to capture without light. Any error in DD-RSH-CAM's gap passes into these energies. This capture is at the level (0/−1), 3.60 eV above the valence-band top and 3.68 eV below the conduction-band bottom. That isn't among the levels above, since the state at a charge of 0 misses being stable by 0.30 eV where it comes nearest. In that state, with one unpaired electron, it has 6 O at 2.28 Å, where Sc had 6 O at 2.12 Å.", "In our tests on oxides of Zn, Cd or main-group metals, DD-RSH-CAM's gap was usually wider than the measured one, in nine of them by 0.7 eV on average. So this gap may be too wide, and levels may lie nearer one edge or both than is given."]}, "run_times": ["HSE06 single point, with a search for lower states, in our DFT code (80 atoms): 18 s on one H200.", "HSE06 relaxation, with a search for lower states, in our DFT code (80 atoms): 15 s on one H200.", "HSE06 band edges of the host in our DFT code (40 atoms): 44 s on 16 vCPUs (AMD EPYC).", "HSE06 relaxation of the host's own cell in our DFT code (40 atoms): 368 s on 8 vCPUs (Intel Xeon).", "HSE06 band edges of the host in our DFT code (40 atoms): 79 s on 8 vCPUs (AMD EPYC).", "HSE06 relaxation, with a search for lower states, in our DFT code, 4 runs (80 atoms): 631 to 2,304 s each on 8 vCPUs (AMD EPYC, Intel Xeon).", "DD-RSH-CAM single point, with a search for lower states, in our DFT code, 2 runs (80 atoms): 509 to 556 s each on 8 vCPUs (AMD EPYC, Intel Xeon).", "DD-RSH-CAM relaxation, with a search for lower states, in our DFT code, 5 runs (80 atoms): 453 to 2,883 s each on 8 vCPUs (AMD EPYC, Intel Xeon).", "DD-RSH-CAM band edges of the host in our DFT code, 2 runs (40 atoms): 67 to 193 s each on 16 vCPUs (AMD EPYC, Intel Xeon).", "DD-RSH-CAM relaxation of the host's own cell in our DFT code (40 atoms): 847 s on 8 vCPUs (Intel Xeon).", "HSE06 single point, with a search for lower states, in our DFT code (80 atoms): 168 s on 8 vCPUs (AMD EPYC).", "HSE06 single point of a reference in our DFT code, 2 runs (1 to 2 atoms): 18 to 34 s each on 8 vCPUs (AMD EPYC).", "r²SCAN single point, with a search for lower states, in our DFT code, 3 runs (80 atoms): 44 to 122 s each on 8 vCPUs (AMD EPYC, Intel Xeon).", "r²SCAN single point of a reference in our DFT code, 2 runs (1 to 2 atoms): 4 to 11 s each on 8 vCPUs (AMD EPYC).", "G₀W₀ of the host in our DFT code (40 atoms): 17 s on 16 vCPUs (AMD EPYC).", "G₀W₀ of a doped supercell in our DFT code, 2 runs (80 atoms): 62 to 71 s each on 16 vCPUs (AMD EPYC)."]}